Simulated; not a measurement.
{"series": "Co(acac)2* → Co(CH3C(O)CHC(CH2)O)(acac)* + H* (acac is acetylacetonate, C5H7O2), on the clean faces of conductors", "what_changes": "the face", "about": "These values are gathered from the members' own records, and the series may have further members that aren't given here. A pair of members is compared in the methods that have both. The methods disagree on it if two put it in opposite orders, each by more than any stated margin, and it's otherwise too close to tell if one is within that margin. Signs are counted likewise. A percentage is null where the mean size is within the margin. Agreement between methods doesn't show that they're right.", "quantities": [{"quantity": "the reaction's energy, in eV", "methods_and_checks": ["Plane-wave PAW DFT. rev-vdW-DF2 made the structures and vibrations, from starts that learned potentials proposed, and r²SCAN+rVV10, optB88-vdW and RPBE are single points on those structures. optB88-vdW is close kin to rev-vdW-DF2, so their agreement shows little, and RPBE has no dispersion, so it binds large fragments too weakly. A star marks what is adsorbed. Each fragment is alone in its cell on a clean face, where a film that grows is crowded and rough. Energies are electronic, with no zero-point energy unless they say so. Against 9 binding energies of H, O and small molecules on Ru, Rh and Ir, derived from measurements, the mean absolute error was 0.33 eV (29% of the mean size) in rev-vdW-DF2, 0.49 (43%) in r²SCAN+rVV10, 0.33 (29%) in optB88-vdW and 0.29 (25%) in RPBE. In rev-vdW-DF2, all of them were too strong. RPBE's error is mostly that of NH₃ and two alkanes, which it binds too weakly or not at all. In rev-vdW-DF2, 7 differences between them of over 0.2 eV (0.61 on average) were 25% off, and 100% had the right sign. So rev-vdW-DF2 missed our pass mark (0.2 eV and 25%, with differences under 50% off and 85% right in sign). Trends between faces are barely tested. No measured case had a halogen, a precursor or a large ligand, or was on Mo or a compound. In all 26 whole reactions that were checked against tabulated enthalpies (of metal halides, carbonyls and RuO₄), all four methods put the way from the gaseous precursor to the film too far uphill, by a mean 1.6 to 1.9 eV a molecule (47% to 57% of the mean size). Their spread doesn't show this error, and how it's shared among the steps is unknown."], "members": [{"member": "Co(0001)", "note": "Co(acac)2* changes the cell's moment by -1.5 μB in rev-vdW-DF2, but by +0.7 in r²SCAN+rVV10, so their magnetic states may differ. Co(CH3C(O)CHC(CH2)O)(acac)* changes the cell's moment by -1.7 μB in rev-vdW-DF2, but by +1.0 in r²SCAN+rVV10, so their magnetic states may differ.", "rev-vdW-DF2": -0.37, "r²SCAN+rVV10": -0.37, "optB88-vdW": -0.29, "RPBE": -0.11}, {"member": "CoAl(110)", "note": "Co(acac)2* has a moment, but r²SCAN+rVV10 would make the whole slab a magnet. So that method ran without spin, and its energy includes rev-vdW-DF2's change with spin, of -0.01 eV. Co(acac)2* had the program's warning on its electronic state: unconfirmed state. Co(CH3C(O)CHC(CH2)O)(acac)* had the program's warning on its electronic state: unconfirmed nonmagnetic state.", "rev-vdW-DF2": -0.17, "r²SCAN+rVV10": -0.16, "optB88-vdW": -0.28, "RPBE": -0.62}, {"member": "CoSi(100)", "rev-vdW-DF2": 0.15, "r²SCAN+rVV10": 0.07, "optB88-vdW": 0.21, "RPBE": 0.38}, {"member": "CoSi₂(111)", "rev-vdW-DF2": -0.42, "r²SCAN+rVV10": -0.21, "optB88-vdW": -0.38, "RPBE": -0.55}], "agreement": {"margin": 0.05, "all methods but RPBE": {"on_each_member's_sign": {"agree": 4, "disagree": 0}, "on_each_pair's_order": {"agree": 3, "disagree": 1, "too_close_to_tell": 2}}, "all methods": {"on_each_member's_sign": {"agree": 4, "disagree": 0}, "on_each_pair's_order": {"agree": 3, "disagree": 3}}, "r²SCAN+rVV10 against rev-vdW-DF2": {"on_each_member's_sign": {"agree": 4, "disagree": 0}, "on_each_pair's_order": {"agree": 4, "disagree": 0, "too_close_to_tell": 2}, "mean_difference": 0.035, "mean_absolute_difference_as_percent_of_the_mean_size": 27.0, "mean_absolute_difference_in_changes_between_members_as_percent_of_their_mean_size": 46.1}, "optB88-vdW against rev-vdW-DF2": {"on_each_member's_sign": {"agree": 4, "disagree": 0}, "on_each_pair's_order": {"agree": 4, "disagree": 0, "too_close_to_tell": 2}, "mean_difference": 0.0175, "mean_absolute_difference_as_percent_of_the_mean_size": 26.1, "mean_absolute_difference_in_changes_between_members_as_percent_of_their_mean_size": 30.9}, "RPBE against rev-vdW-DF2": {"on_each_member's_sign": {"agree": 4, "disagree": 0}, "on_each_pair's_order": {"agree": 3, "disagree": 2, "too_close_to_tell": 1}, "mean_difference": -0.0225, "mean_absolute_difference_as_percent_of_the_mean_size": 96.4, "mean_absolute_difference_in_changes_between_members_as_percent_of_their_mean_size": 130.4}}}, {"quantity": "the barrier, as the rise from the reactants to the highest of them, the top and the products, in eV", "methods_and_checks": ["Plane-wave PAW DFT. rev-vdW-DF2 made the structures and vibrations, from starts that learned potentials proposed, and r²SCAN+rVV10, optB88-vdW and RPBE are single points on those structures. optB88-vdW is close kin to rev-vdW-DF2, so their agreement shows little, and RPBE has no dispersion, so it binds large fragments too weakly. A star marks what is adsorbed. Each fragment is alone in its cell on a clean face, where a film that grows is crowded and rough. Energies are electronic, with no zero-point energy unless they say so. Against 15 barriers of small molecules on Ru, Rh, Ir and NiAl, derived from measurements (three are those of functionals that match molecular beams, one of them RPBE), the mean absolute error was 0.41 eV (46% of the mean size) in rev-vdW-DF2, 0.50 (55%) in r²SCAN+rVV10, 0.35 (39%) in optB88-vdW and 0.16 (18%) in RPBE. On average rev-vdW-DF2 put the 7 from the gas 0.56 eV (77%) too low, the 5 splittings on the surface 0.29 eV (31%) too low and the 3 recombinations 0.28 eV (22%) too high. In rev-vdW-DF2, 29 differences between them of over 0.2 eV (0.87 on average) were 58% off, and 86% had the right sign. So rev-vdW-DF2 missed our pass mark (0.2 eV and 25%, with differences under 50% off and 85% right in sign). RPBE met it. Trends between faces are barely tested. No measured case had a halogen, a precursor or a large ligand, or was on Mo or a silicide. In all 26 whole reactions that were checked against tabulated enthalpies (of metal halides, carbonyls and RuO₄), all four methods put the way from the gaseous precursor to the film too far uphill, by a mean 1.6 to 1.9 eV a molecule (47% to 57% of the mean size). Their spread doesn't show this error, and how it's shared among the steps is unknown."], "members": [{"member": "Co(0001)", "note": "Co(acac)2* changes the cell's moment by -1.5 μB in rev-vdW-DF2, but by +0.7 in r²SCAN+rVV10, so their magnetic states may differ. Co(CH3C(O)CHC(CH2)O)(acac)* changes the cell's moment by -1.7 μB in rev-vdW-DF2, but by +1.0 in r²SCAN+rVV10, so their magnetic states may differ. The top changes the cell's moment by -2.1 μB in rev-vdW-DF2, but by +0.9 in r²SCAN+rVV10, so their magnetic states may differ. Each method takes the free molecule at its own lowest spin, with 1 unpaired electron in rev-vdW-DF2, but 3 in r²SCAN+rVV10. On the surface they all began from rev-vdW-DF2's spin, so one that favours another may bind it too weakly, by up to several tenths of an eV. On PET-MAD the molecule broke as it landed in 18 of 112 tries, so it probably also has a faster way to split than this one.", "rev-vdW-DF2": 0.32, "r²SCAN+rVV10": 0.38, "optB88-vdW": 0.43, "RPBE": 0.6}, {"member": "CoAl(110)", "note": "Co(acac)2* has a moment, but r²SCAN+rVV10 would make the whole slab a magnet. So that method ran without spin, and its energy includes rev-vdW-DF2's change with spin, of -0.01 eV. Co(acac)2* had the program's warning on its electronic state: unconfirmed state. Co(CH3C(O)CHC(CH2)O)(acac)* had the program's warning on its electronic state: unconfirmed nonmagnetic state. The top has a moment, but r²SCAN+rVV10 would make the whole slab a magnet. So that method ran without spin, and its energy includes rev-vdW-DF2's change with spin, of -0.00 eV. The top had the program's warning on its electronic state: unconfirmed state. Each method takes the free molecule at its own lowest spin, with 1 unpaired electron in rev-vdW-DF2, but 3 in r²SCAN+rVV10. On the surface they all began from rev-vdW-DF2's spin, so one that favours another may bind it too weakly, by up to several tenths of an eV.", "rev-vdW-DF2": 0.57, "r²SCAN+rVV10": 0.56, "optB88-vdW": 0.58, "RPBE": 0.63}, {"member": "CoSi(100)", "note": "Each method takes the free molecule at its own lowest spin, with 1 unpaired electron in rev-vdW-DF2, but 3 in r²SCAN+rVV10. On the surface they all began from rev-vdW-DF2's spin, so one that favours another may bind it too weakly, by up to several tenths of an eV.", "rev-vdW-DF2": 0.61, "r²SCAN+rVV10": 0.55, "optB88-vdW": 0.72, "RPBE": 0.86}, {"member": "CoSi₂(111)", "note": "Each method takes the free molecule at its own lowest spin, with 1 unpaired electron in rev-vdW-DF2, but 3 in r²SCAN+rVV10. On the surface they all began from rev-vdW-DF2's spin, so one that favours another may bind it too weakly, by up to several tenths of an eV.", "rev-vdW-DF2": 0.48, "r²SCAN+rVV10": 0.68, "optB88-vdW": 0.41, "RPBE": 0.36}], "agreement": {"margin": 0.05, "all methods but RPBE": {"on_each_member's_sign": {"agree": 4, "disagree": 0}, "on_each_pair's_order": {"agree": 2, "disagree": 2, "too_close_to_tell": 2}}, "all methods": {"on_each_member's_sign": {"agree": 4, "disagree": 0}, "on_each_pair's_order": {"agree": 1, "disagree": 3, "too_close_to_tell": 2}}, "r²SCAN+rVV10 against rev-vdW-DF2": {"on_each_member's_sign": {"agree": 4, "disagree": 0}, "on_each_pair's_order": {"agree": 3, "disagree": 2, "too_close_to_tell": 1}, "mean_difference": 0.0475, "mean_absolute_difference_as_percent_of_the_mean_size": 16.7, "mean_absolute_difference_in_changes_between_members_as_percent_of_their_mean_size": 88.5}, "optB88-vdW against rev-vdW-DF2": {"on_each_member's_sign": {"agree": 4, "disagree": 0}, "on_each_pair's_order": {"agree": 4, "disagree": 0, "too_close_to_tell": 2}, "mean_difference": 0.04, "mean_absolute_difference_as_percent_of_the_mean_size": 15.2, "mean_absolute_difference_in_changes_between_members_as_percent_of_their_mean_size": 66.7}, "RPBE against rev-vdW-DF2": {"on_each_member's_sign": {"agree": 4, "disagree": 0}, "on_each_pair's_order": {"agree": 3, "disagree": 1, "too_close_to_tell": 2}, "mean_difference": 0.118, "mean_absolute_difference_as_percent_of_the_mean_size": 35.9, "mean_absolute_difference_in_changes_between_members_as_percent_of_their_mean_size": 144.8}}}]}